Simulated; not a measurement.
{"title": "A matched pair for the selective deposition of HfO₂: HfCp(OMe)₃, with no inhibitor, on Cu(111) and on SiOCH", "precursor": "HfCp(OMe)₃ [(cyclopentadienyl)trimethoxohafnium]", "series": ["Selective deposition: each precursor, with no inhibitor, on two surfaces. The first is bare Cu(111), and the second is methylated amorphous SiO₂ (a model of SiOCH), with 2.8 Si–CH₃ and 1.4 OH per nm²", "Selective deposition: HfCp(OMe)₃ [(cyclopentadienyl)trimethoxohafnium], with no inhibitor, on two surfaces. The first is bare Cu(111), and the second is each member in turn"], "method": "Plane-wave PAW DFT, on periodic slabs. Learned potentials quenched any glass and proposed the poses and paths, and r²SCAN+rVV10 refined the lowest, so it gives the structures, bond lengths and charges. The other functionals' energies are single points on those structures, with hybrids only where the slab has a gap. A lower pose or path may exist, and only a few sorts of first reaction were searched.", "known_errors": "Such calculations failed our test of whether they predict a measured selectivity. A kinetic rule, which we fixed beforehand, turned their energies into a call of growth on one surface, on the other, or with no selectivity. It was right for 22 of 50 published cases (44%), where always saying “no selectivity” is right for 25. Of the 25 selective cases it got 6 and had 3 backwards, and it called 9 of the other 25 selective. Where all the functionals agreed it was right for 19 of 38. On 24 further cases it got 11, as does that same guess. This tests the slabs, the energies and that rule together, and says nothing of any one energy's accuracy. The simpler comparisons of rates that are given here weren't tested themselves, and neither they nor the methods' agreement should be read as a forecast of whether or where a film grows. Each surface is one small, ideal patch, which is taken to stay as it is. A rate is that of the most reactive site that was found, however scarce, so a face with few such sites can seem as reactive as one with many. Steps, grain boundaries, dirt, later reactions, the precursor's decomposition in the gas and the growth of nuclei are left out, so a ratio of first steps' rates isn't a film's selectivity. This method's transition states missed our check against measurements: r²SCAN+rVV10 put 18 of 19, mostly of small molecules on silicon and metals, lower against the gas than experiments do, and was off by 0.38 eV on average (76% of their mean size, or 3.7 decades in a rate at 250 °C), and rev-vdW-DF2 by 0.30 eV (59%). A second check judged r²SCAN+rVV10's mean errors by pass marks that we fixed beforehand. Its measurements are mostly of small molecules, and its desorptions mostly of weakly bound ones, near 200 K. The 55 free-energy barriers to desorption from metals were 22% off, mostly too high, which passes, but is no better than guessing one value for all (rev-vdW-DF2 was 30% off, mostly too low, and misses). Without Au and Ag r²SCAN+rVV10's error is 32%, which would miss. The 31 on bare oxides and graphite were 18% off, which passes (rev-vdW-DF2 was 29% off, and misses). The 20 prefactors of desorption were 1.5 decades off, mostly too high, which only just passes, but is no better than guessing one value for all. The 16 free-energy barriers to a first reaction on metals were 26% off, mostly too low, which misses (rev-vdW-DF2 was 26% off, mostly too low, and misses). The 14 free-energy barriers to a layer's decomposition on metals were 51% off, mostly too high, which misses, and is no better than guessing one value for all (rev-vdW-DF2 was 50% off, and misses). The worst was four times too high, in a perfect layer that left its fragments no free site, and 3 more layers gave no value. The 10 chances that a precursor reacts at a collision were 4.2 decades off, too high in 8, which misses, and is no better than guessing one value for all (rev-vdW-DF2 was 4.0 decades off, too high in 8, and misses). About half of those references are our estimates from the dose that saturates a face, whereas the calculation is for its best site. The 12 chances that H₂ or CH₄ reacts at a collision with a metal were 1.6 decades off, too high in 12, which passes (rev-vdW-DF2 was 1.0 decades off, too high in 10, and passes). The 43 full layers' densities were 27% off, which misses. On metals the outcome was right for 42 of 43 molecules that react on heating, and 18 of 27 that leave whole, which misses. Another 5 of its slowest cases hadn't ended. No rate was checked for a precursor of Mo, Ru or Hf, on a native oxide, or for any precursor on a layer. The SiOCH slab may not be in its lowest form. ", "definitions": "Energies are electronic ones, in eV, with no zero-point term. A binding energy, a top and a reaction energy count from the surface and the molecule apart, and are negative where they lie lower. A reaction's top is its highest saddle, or what stands in for one, and its products may lie higher still. Its barrier is that top above the whole molecule's bound state, as it's given. No barrier was searched between that state and the gas or a path's start, so the desorption barrier is taken as the binding's size. A reaction's values are those of the site where its path was followed, and its product may lie lower at another. A table of the fastest reaction's rates takes each method's own fastest at each temperature. A star marks what is bound to the surface, and ·H a molecule or ligand that has taken up a hydrogen.", "rates": {"about": "Rates are by transition-state theory, from each named method's energies on r²SCAN+rVV10's structures, with a value for each temperature. The spread is the range of the methods' logarithms. rev-vdW-DF2 and optB88-vdW are close kin, so their agreement shows little. Gases are ideal, with their translation, rigid rotation, symmetry number and spin. Calculated vibrations are r²SCAN+rVV10's harmonic ones, of the whole molecule and of the surface's light atoms that it engages. A small imaginary one counts as real, and any under 50 cm⁻¹ is raised to that. Estimated vibrations come from a rule of ours, which turns a gas's rigid motions into soft vibrations and is fitted to calculated ones, so their prefactors are only typical ones. On 919 calculated states, most of them outside that fit, it misses the free energy's thermal part by 12% on average (about 13-fold in a rate at 280 °C), and by far more with bulky ligands, so it's shifted to match a like calculated state where there is one. Every site is taken to cover 0.2 nm², to match the calculated one, to ignore its neighbours and to trap each molecule that strikes it while it's empty. Desorption follows from that by detailed balance. “At once” marks a constant over kT/h, about 10¹³ s⁻¹, where this theory fails and no spread is given. A reaction's rate is how fast an unreacted site is converted for good, if that were its only reaction. A product can fall back until its by-product leaves, or until a further step uses it up, which is assumed to take a second. Only the time that a site spends unreacted is counted, so a rate can exceed that step's. An H atom that splits off an arriving molecule on a metal is assumed not to return. The rate includes the wait for a molecule, so it can't exceed the collisions, and methods that all reach that limit may still differ on the barrier. Tunnelling, other conformers and a weakly bound molecule's free gliding are left out, so the spread isn't the whole error. These are single steps on an ideal face, and not rates of growth.", "celsius": [150, 250, 350], "pressures_Pa": {"precursor": 10}}, "surfaces": {"Cu(111)": {"is": "bare Cu(111)", "work_function_eV": {"r²SCAN+rVV10": 4.93}}, "SiOCH": {"is": "methylated amorphous SiO₂ (a model of SiOCH), with 2.8 Si–CH₃ and 1.4 OH per nm²", "note": "This is one patch of 1.5 nm² of one glass, whose sites differ from each other and from other patches'. It has strained small rings, and hollows about 5 Å deep. Its methyls are all on top, where a real low-k film also has them inside, and often pores.", "slab's_band_edges_from_the_vacuum_eV": {"r²SCAN+rVV10": {"highest_filled": -7.73, "lowest_empty": -1.43}, "HSE06-D3(BJ)": {"highest_filled": -8.57, "lowest_empty": -1.24}}}}, "precursor_on_the_clean_surfaces": {"Cu(111)": {"cell": "0.88 nm², 64 atoms before the gas, 4×4 k-points and 540 eV", "whole_molecule": {"held_by": "2 bonds between its Hf and the face's Cu and 2 bonds between its O and the face's Cu", "shortest_distances_Å": {"its Hf to the face's Cu": 2.89, "its O to the face's Cu": 2.01}, "its_most_stretched_bond": "Hf–O, by 8%", "bader_charge_of_the_bound_molecule_e": -0.11, "binding_energy_eV": {"r²SCAN+rVV10": -1.34, "rev-vdW-DF2": -0.82, "optB88-vdW": -1.05, "spread": "0.52 eV (39%)"}, "vibrations": "calculated", "desorption": {"log10_prefactor_per_second_at_250_C": 20.2, "log10_rate_constant_per_second": {"r²SCAN+rVV10": [5.1, 8.0, 10.0], "rev-vdW-DF2": [11.3, 13.0, "at once"], "optB88-vdW": [8.6, 10.8, 12.3], "spread": [6.2, 5.0, null]}}}, "fastest_reaction_by_r²SCAN+rVV10_at_250_C": {"equation": "HfCp(OMe)₃ → Hf(OMe)₃* + C₅H₅*", "doubts": ["Some of these results are doubtful; see the notes after them."], "sort": "scission of its Hf–C₅H₅ bond", "lengths_at_its_top_Å": {"Hf–C, parting": 3.68}, "bader_charge_of_the_gas's_atoms_at_its_end_e": 0.06, "barrier_eV": {"r²SCAN+rVV10": 0.76, "rev-vdW-DF2": 0.79, "optB88-vdW": 0.84, "spread": "0.08 eV (11%)"}, "top_eV": {"r²SCAN+rVV10": -0.57, "rev-vdW-DF2": -0.03, "optB88-vdW": -0.21, "spread": "0.54 eV (95%)"}, "reaction_energy_eV": {"r²SCAN+rVV10": -1.65, "rev-vdW-DF2": -1.14, "optB88-vdW": -1.29, "spread": "0.51 eV (31%)"}, "vibrations": "calculated", "log10_prefactor_per_second_at_250_C": 12.6, "notes_on_the_results": {"doubts": ["On its path the molecule comes near its periodic image, so the values include that contact."]}}, "log10_rate_of_the_fastest_reaction_per_site_per_second": {"r²SCAN+rVV10": [3.0, 1.6, -0.4], "rev-vdW-DF2": [-3.5, -3.6, -4.5], "optB88-vdW": [-1.3, -1.9, -3.3], "spread": [6.5, 5.2, 4.1]}, "other_reactions": [{"equation": "HfCp(OMe)₃ → Hf(C₅H₅)(OMe)₂* + OMe*", "doubts": ["Some of these results are doubtful; see the notes after them."], "r²SCAN+rVV10": {"top_eV": -0.75, "reaction_energy_eV": -1.08}, "notes_on_the_results": {"doubts": ["At 250 °C its product mostly falls back.", "On its path the molecule comes near its periodic image, so the values include that contact.", "Its reaction energy is that of a lower form of the product, to which no way was calculated."]}}, {"equation": "HfCp(OMe)₃ → C₈H₁₃HfO₃* + H*, by C–H scission", "doubts": ["Some of these results are doubtful; see the notes after them."], "r²SCAN+rVV10": {"top_eV": -0.17, "reaction_energy_eV": -1.22}, "notes_on_the_results": {"doubts": ["On its path the molecule comes near its periodic image, so the values include that contact.", "Its reaction energy is that of a lower form of the product, to which no way was calculated."]}}]}, "SiOCH": {"cell": "1.45 nm², 109 atoms before the gas, 1×1 k-points and 540 eV", "whole_molecule": {"held_by": "1 bond between its O and the face's Si and 1 bond between its Hf and the face's O", "shortest_distances_Å": {"its O to the face's Si": 1.73, "its Hf to the face's O": 2.16}, "its_most_stretched_bond": "Hf–O, by 16%", "bader_charge_of_the_bound_molecule_e": -0.05, "binding_energy_eV": {"r²SCAN+rVV10": -1.13, "rev-vdW-DF2": -0.92, "optB88-vdW": -1.24, "HSE06-D3(BJ)": -1.13, "ωB97M-V": -1.24, "spread": "0.32 eV (28%)"}, "vibrations": "calculated", "desorption": {"log10_prefactor_per_second_at_250_C": 21.7, "log10_rate_constant_per_second": {"r²SCAN+rVV10": [9.8, 12.1, "at once"], "rev-vdW-DF2": [12.3, "at once", "at once"], "optB88-vdW": [8.6, 11.1, 12.8], "HSE06-D3(BJ)": [9.8, 12.1, "at once"], "ωB97M-V": [8.5, 11.1, 12.7], "spread": [3.8, null, null]}}}, "fastest_reaction_by_r²SCAN+rVV10_at_250_C": {"equation": "O–H* + HfCp(OMe)₃ → O–Hf(C₅H₅)(OMe)₂* + MeOH", "sort": "exchange of its OMe with the face's O–H", "lengths_at_its_top_Å": {"O–H, parting": 1.18, "H–O, forming": 1.23, "Hf–O, forming": 2.36}, "barrier_eV": {"r²SCAN+rVV10": 0.29, "rev-vdW-DF2": 0.25, "optB88-vdW": 0.23, "HSE06-D3(BJ)": 0.3, "ωB97M-V": 0.41, "spread": "0.18 eV (62%)"}, "top_eV": {"r²SCAN+rVV10": -0.84, "rev-vdW-DF2": -0.67, "optB88-vdW": -1.01, "HSE06-D3(BJ)": -0.84, "ωB97M-V": -0.83, "spread": "0.34 eV (40%)"}, "reaction_energy_with_the_by_product_in_the_gas_eV": {"r²SCAN+rVV10": -0.76, "rev-vdW-DF2": -0.69, "optB88-vdW": -0.94, "HSE06-D3(BJ)": -0.96, "ωB97M-V": -0.86, "spread": "0.27 eV (36%)"}, "desorption_barrier_of_the_by_product_eV": {"r²SCAN+rVV10": 0.6, "rev-vdW-DF2": 0.44, "optB88-vdW": 0.58, "HSE06-D3(BJ)": 0.41, "ωB97M-V": 0.6, "spread": "0.19 eV (32%)"}, "vibrations": "calculated", "log10_prefactor_per_second_at_250_C": 13.1}, "log10_rate_of_the_fastest_reaction_per_site_per_second": {"r²SCAN+rVV10": [4.1, 3.4, 2.2], "rev-vdW-DF2": [3.4, 1.9, 0.9], "optB88-vdW": [4.1, 4.1, 3.5], "HSE06-D3(BJ)": [4.1, 3.4, 2.2], "ωB97M-V": [4.1, 3.3, 2.1], "spread": [0.7, 2.2, 2.6]}, "other_reactions": [{"equation": "O–H* + HfCp(OMe)₃ → O–Hf(OMe)₃* + CpH", "r²SCAN+rVV10": {"top_eV": -0.14, "reaction_energy_with_the_by_product_in_the_gas_eV": -0.3, "the_same_with_the_product_settled_to_a_lower_form_which_the_rates_do_not_use_eV": -0.6}}]}}, "comparison": {"about": "These are calculated steps on ideal slabs, and no forecast of whether or where a film grows, even where the methods agree. A rule that we built on such steps called 22 of 50 published cases of selective deposition rightly (44%), where always saying “no selectivity” gets 25. What follows comes from the same states as the rates above. The precursor's uptake is how often an empty site gains it for at least a second. Where the bound molecule stays that long, every collision is assumed to count, less any that a calculated saddle before that state turns back. Otherwise it's the collisions times the chance of its likeliest reaction that leaves its central atom there. It has a range where a product can fall back or carry that atom off, or where the whole molecule, if it ignored its neighbours, would fill most sites but leaves within a second, as the further step that uses that state up takes a second or no time. Where r²SCAN+rVV10 has a by-product leave within that second, its calculated exit is the further step, and gives no range.", "log10_of_the_precursor's_uptake_on_Cu(111)_over_that_on_SiOCH": {"r²SCAN+rVV10": [-1.1, "-1.9 to -0.7", "-2.6 to -0.5"], "rev-vdW-DF2": [-6.8, -5.5, "-5.3 to -3.9"], "optB88-vdW": ["-5.4 to -4.4", -5.9, "-6.8 to -4.9"], "spread": [5.7, 5.2, 4.4]}, "at_250_C": "By r²SCAN+rVV10, on Cu(111) the precursor is taken up by reacting (HfCp(OMe)₃ → Hf(OMe)₃* + C₅H₅*), at about 10^2 s⁻¹, or at about 10^3 s⁻¹ if the product of another path (HfCp(OMe)₃ → Hf(C₅H₅)(OMe)₂* + OMe*), which can fall back, is used up at once. On SiOCH the precursor is taken up by reacting (O–H* + HfCp(OMe)₃ → O–Hf(C₅H₅)(OMe)₂* + MeOH), at about 10^3 s⁻¹. Its calculated uptake is left undecided between the two by r²SCAN+rVV10, but at least tenfold faster on SiOCH by rev-vdW-DF2 and optB88-vdW. It's over 1 s⁻¹ on both by r²SCAN+rVV10."}, "run_times": {"about": "Measured hours of all the calculations that this pair draws on, most of which other records share. A card is a GPU.", "programs": ["dft", "dft", "PET-MAD-S 1.6.0", "dft-python", "simple-dftd3 1.7"], "r²SCAN+rVV10": {"core_hours": 1469.51, "card_hours": 0.22}, "rev-vdW-DF2": {"core_hours": 64.83}, "optB88-vdW": {"core_hours": 55.39}, "HSE06-D3(BJ)": {"core_hours": 12.35, "card_hours": 0.01}, "ωB97M-V": {"core_hours": 73.86, "card_hours": 0.02}, "searches, and other runs": {"core_hours": 270.35, "card_hours": 0.07}}}